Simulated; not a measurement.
{"formula": "CuGa2AsS2", "space_group": "I-4m2", "property": "point defect", "of": {"defect": "N on S's site"}, "method": {"name": "HSE06 supercell at one k-point, with the atoms held where r²SCAN left them after a search in PBEsol, and corrected for its size", "program": "VASP 6.6.1, with our DFT code for the band gap and the permittivities, our DFT code for the step to the valence-band top, and pydefect 0.10.1 for the correction", "known_error": "Only two deep acceptors' levels were checked, which were 0.06 and 0.13 eV deeper than measured; it binds localised holes less deeply than our study in r²SCAN, by up to 2 eV in the widest gaps. Any check of this hybrid's levels against measurement, here or in the notes, used r²SCAN's step from the supercell's highest filled level to the valence-band top. None was repeated with the hybrid's own step, which is used here. That step is calculated in our DFT code, and is taken to be the same in VASP."}, "notes": ["Only the nearest neighbours are listed, so longer bonds may be left out.", "The remaining notes are on the crystal's structure and ground state.", "r²SCAN puts Cu's and Ag's filled d levels too high, so such a compound's gap is typically 0.6 to 1.1 eV too narrow, and can close."], "caution": "Some of these results are doubtful; see the notes after them.", "values": {"host_band_gap_eV": 1.16, "stable_charges": [0, -1], "further_charges_may_be_stable": true, "transition_levels": [{"charges": "0/-1", "above_valence_band_eV": 0.49, "below_conduction_band_eV": 0.67}]}, "structure": {"cell": {"a": 3.841, "c": 16.24}, "sites": [["Cu", "2a", 0, 0, 0], ["Ga", "4e", 0, 0, 0.3393], ["As", "2c", 0, 0.5, 0.25], ["S", "4f", 0, 0.5, 0.5782]], "relaxed_in": "r²SCAN", "starting_structure": "a calculated one, made by putting other elements into a structure from the Materials Project or the Crystallography Open Database and relaxing it with the learned potential PET-OMat"}, "ground_state": {"method": "r²SCAN", "program": "our DFT code", "energy_above_hull_meV_per_atom": 39, "magnetic_order": "none"}, "notes_on_the_results": {"notes": ["Charges from +1 to −1 were calculated, in a supercell of 54 atoms whose images lie 11.5 Å apart. There, at one mean-value k-point, away from Γ, VASP relaxed seven defect structures with PBEsol, and then, with r²SCAN, the best at each charge that the defect held. A relaxation stops, often at its first step in the second functional, once it is predicted to gain under 4 meV more in the first or 8 meV in the second, and that gain is counted. One that runs out of steps may have up to 50 meV left. The size correction (after Kumagai and Oba) uses a static permittivity of 9.9 to 11.4 by axis, from our DFT code's perturbation theory with r²SCAN. That functional gives this crystal a direct gap of only 0.40 eV, so the permittivity is a rough one, from a coarse k-mesh that avoids the points of high symmetry.", "VASP then ran HSE06 on three of the defect's structures and on the perfect cell, with the atoms held. Those are the states that were stable in r²SCAN or might become so, and the hybrid hasn't tested any other charge. The valence-band top is the perfect cell's highest level, moved by HSE06's own step from its k-point to the true top, and the gap of 1.2 eV is HSE06's by our DFT code. The step from the perfect cell's highest filled level to the valence-band top is 0.13 eV, by two HSE06 runs in our DFT code on r²SCAN's structures: the perfect supercell at its one k-point, and the crystal's own cell on a k-mesh. Having only one k-point shifts that level, usually downwards through the exact exchange, and counting the step from it cancels that error.", "As the Fermi level rises through the gap, the defect's charge goes from 0 to −1. (0/−1) lies 0.49 eV above the valence-band top and 0.67 eV below the conduction-band bottom. No positive state was found to be stable in the gap (but no starting structure put a second hole into the first one's distortion).", "Counting from the valence-band top, the study from r²SCAN's energies, in the same gap, has (0/−1) at 0.57 eV. That study's energy at a charge of 0 isn't plain r²SCAN's, whose self-interaction tends to spread a carrier. The trapped hole's energy is taken from its orbital, as calculated in the same structure without that carrier.", "At a charge of −1, it has 2 Ga at 1.94 Å and 2 Cu at 1.99 Å, where S had 2 Cu at 2.30 Å and 2 Ga at 2.34 Å. At a charge of 0, with one unpaired electron and 69% of the atoms' spin on two Cu and one N, it has 2 Ga at 1.96 Å and 2 Cu at 1.97 Å, where S had 2 Cu at 2.30 Å and 2 Ga at 2.34 Å.", "At a charge of −1, HSE06 leaves a force of 0.8 eV/Å, net of any in the perfect cell, on an atom, so that state might gain up to some tenths of an eV by relaxing. With self-interaction taken out, the study in r²SCAN traps a hole 0.57 eV from the valence-band top, at a charge of 0. Methods can differ by half an eV or more on such a carrier, even on one structure."]}, "run_times": {"this_property": ["Our DFT code, r²SCAN single point (6 atoms, 72 k-points): 6 s on 4 vCPUs (AMD EPYC).", "Our DFT code, HSE06 single point (6 atoms, 147 k-points): 26 s on 16 vCPUs (AMD EPYC).", "Our DFT code, r²SCAN single point with band energies (6 atoms, 144 k-points, bands at 4 k-points): 7 s on 4 vCPUs (AMD EPYC).", "Our DFT code, r²SCAN DFPT permittivity and Born charges with their ground state (6 atoms, 64 k-points): 2.8 min on 4 vCPUs (AMD EPYC).", "Our DFT code, r²SCAN DFPT Γ-point phonons with their ground state (6 atoms, 64 k-points): 12 min on 4 vCPUs (AMD EPYC).", "pydefect, finite-size charge corrections, 12 runs: 2 to 3 s each on 4 vCPUs (AMD EPYC), summing to 27 s.", "Our DFT code, HSE06 single point of the perfect supercell for the step to the valence-band top (54 atoms, 1 k-point): 12 s on 16 vCPUs (Intel Xeon).", "Our DFT code, HSE06 single point with band edges for the step to the valence-band top (6 atoms, 147 k-points): 10 s on 16 vCPUs (Intel Xeon).", "Its runs, timed or not, include those on the perfect crystal, and the semilocal search for the defect's structures."]}}